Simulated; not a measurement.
{"formula": "PtSe2", "space_group": "R-3m", "property": "surface energy and band edges", "of": {"face": "(0 0 0 1)", "termination": "Se, with Pt at 1.32 Å beneath it as cut"}, "method": {"name": "r²SCAN+rVV10 on a slab, with HSE06 for the band edges that are marked so", "program": "our DFT code", "known_error": "In our tests on ten faces, ionisation energies were on average 0.4 eV off in HSE06 and 0.8 in r²SCAN, and up to 1.1 and 1.7 too low (MgO), and seven faces' affinities 0.3 and 0.4 eV off on average, and up to 0.9 and 1.2; the surface energy is untested."}, "notes": ["Layers, chains or molecules can stay where the learned potential left them, with forces under the limit, so the outer atoms' moves are unsure.", "The cut breaks no bond between nearest neighbours.", "The slab is bare and stoichiometric. A learned potential (PET-OMat) chose its cut and starting positions, from which r²SCAN+rVV10 relaxed it, with its middle held. A reconstruction may have been missed.", "The values leave out spin–orbit coupling."], "caution": "The crystal's structure or ground state is in some doubt; see the notes after the results.", "values": {"surface_energy_J_per_m2": 0.17, "cleavage_energy_meV_per_A2": 21.8, "ionisation_energy_eV": 5.33, "electron_affinity_eV": 4.86, "ionisation_energy_hse06_eV": 5.4, "electron_affinity_hse06_eV": 4.61, "gap_at_face_eV": 0.47, "tensile_surface_stress_averaged_over_directions_N_per_m": 0.1, "outer_atoms_move_out_from_slab_middle_A": {"Se": 0.02}}, "structure": {"cell": {"a": 3.692, "c": 17.276}, "sites": [["Pt", "3a", 0, 0, 0], ["Se", "6c", 0, 0, 0.2568]], "relaxed_in": "r²SCAN+rVV10", "starting_structure": "a calculated one from the Open Quantum Materials Database", "slab": {"atoms": 12, "thickness_A": 23.0, "surface_cell": {"a": 3.69, "b": 3.69, "gamma": 120.0}}}, "ground_state": {"method": "r²SCAN+rVV10", "program": "our DFT code", "energy_above_hull_meV_per_atom": 10, "magnetic_order": "none"}, "repeats": [{"of": "a slab", "report": ["VASP repeated this slab, with its atoms where our DFT code left them. Its figures, with our DFT code's in brackets, are: surface energy 0.17 J/m² (0.17 J/m²); surface stress 0.1 N/m (0.1 N/m); ionisation energy 5.33 eV (5.33 eV); electron affinity 4.86 eV (4.86 eV); ionisation energy in HSE06 5.40 eV (5.40 eV); electron affinity in HSE06 4.61 eV (4.61 eV)."]}], "notes_on_the_results": {"notes": ["The remaining notes are on the crystal's structure and ground state.", "The crystal lies 10 meV per atom above another structure of this formula, a measured one (COD 1539198) in space group P-3m1.", "In r²SCAN+rVV10, a gap as narrow as this crystal's is often half the real one, or less."]}, "run_times": {"this_property": ["The learned potential PET-OMat, first guess at the structure, which DFT may not use (3 atoms): 9 s on 4 vCPUs (AMD EPYC).", "The learned potential PET-OMat, screening and relaxations of candidate slabs (at most 128 atoms, 12 faces): 58 s on 16 vCPUs (AMD EPYC).", "Our DFT code, r²SCAN+rVV10 relaxation in a fixed cell (9 atoms, 36 k-points, cell with vacuum, 4 steps): 18 s on 4 vCPUs (AMD EPYC).", "Our DFT code, r²SCAN+rVV10 relaxation in a fixed cell (12 atoms, 36 k-points, cell with vacuum, 2 steps): 8 s on 16 vCPUs (AMD EPYC).", "Our DFT code, r²SCAN+rVV10 single point, 4 runs: from 7 s (9 atoms, 25 k-points, cell with vacuum) to 15 s (12 atoms, 64 k-points, cell with vacuum) on 4 vCPUs (AMD EPYC), summing to 47 s.", "Our DFT code, r²SCAN+rVV10 single point with band energies, 2 runs: 9 s (3 atoms, 256 k-points, bands at 1 k-point) and 26 s (12 atoms, 64 k-points, bands at 16 k-points, cell with vacuum) on 4 vCPUs (AMD EPYC).", "Our DFT code, HSE06 single point with band energies (3 atoms, 256 k-points, bands at 3 k-points): 14 s on 16 vCPUs (AMD EPYC).", "Our DFT code, HSE06 single point, 2 runs: 15 s (3 atoms, 256 k-points) and 25 s (9 atoms, 25 k-points, cell with vacuum) on 16 vCPUs (AMD EPYC).", "Together these used 39 vCPU-minutes."]}}